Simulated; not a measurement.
{"series": "XPS lines: H at the O vacancy of amorphous SiO₂ in a stack of amorphous SiO₂ on amorphous InGaZnO₄ (model 2), by its depth at interface 2, amorphous InGaZnO₄ over amorphous SiO₂", "what_changes": "its depth, and with it the local bonds and strain, which differ from site to site. The atom with the hole differs too, as each member says", "about": "These values are gathered from the members' own records, and the series may have further members that aren't given here. A pair of members is compared in the methods that have both. The methods disagree on it if two put it in opposite orders, each by more than any stated margin, and it's otherwise too close to tell if one is within that margin. Signs are counted likewise. A percentage is null where the mean size is within the margin. Agreement between methods doesn't show that they're right.", "quantities": [{"quantity": "the change that the defect makes in an atom's In 3d binding energy, in eV, with the defect in charge +3", "methods_and_checks": ["XPS binding energies by ΔSCF in VASP 6.6.1, with plane waves to 420 eV and PAW potentials, in the screened hybrid HSE06, the meta-GGA r²SCAN and the GGA PBEsol, each self-consistent. A binding energy is the total energy with one core electron taken from one atom, less the ground state's, with the atoms held. The valence electrons relax about the hole. The hole is spherical and has no spin, and the other core electrons are frozen, so there are no multiplets, spin–orbit splittings, satellites or widths. The structures were relaxed beforehand in our DFT code's HSE06. The runs have the one k-point (¼, ¼, ¼). The electron leaves the cell, and the hole's periodic images are removed by this study's own solution of Komsa and Pasquarello's model, with the layers' calculated optical permittivities. That leaves a lone hole at its nearest interface, with the thick layer on each side going on for ever, and with any layer of under 8.5 Å between them as it is. No layer has free carriers. The defect has the lowest form that a search found near its site, from starts that were built by rule or proposed by learned potentials. It's named as it was built, and its bonds show what it became. Only a few of the added and near atoms have a hole. Most near ones were picked for a bond to an added atom or for the largest change of their potential in our DFT code, so they aren't typical. Each charge has the spin that a search for lower electronic states found in our DFT code, and keeps it with the hole. Of the charges that stayed at the defect, those given are up to three that HSE06 has lowest as the Fermi level crosses the upper half of the gap of amorphous InGaZnO₄, with the one at its top, and the neutral one of a bare O vacancy. None under −4 was tried, and those over +4 only for some impurities and added protons. The defect's own images are removed by that model too, with static permittivities, and its cell is lined up with the clean stack at the far atoms. Each binding energy is calculated as a difference from the same line in a gas. A shift uses no measured value. The valence edge of amorphous InGaZnO₄ is its bulk's, at the layer's middle in the clean stack, in each functional's own bands, and a crystal's includes spin–orbit coupling. Its distance from this cell's last filled level is our DFT code's, with r²SCAN's for PBEsol. A measurement from the Fermi level is higher by that level's height over the edge. Against measurements, this study's HSE06 values (r²SCAN's at metals) were off on average by 0.32 eV (28.4%) in 55 shifts of atoms at interfaces or defects (with the right sign in 50 of the 51 of 0.3 eV or more), 0.33 eV (12.1%) in 16 shifts between layers (with the right sign in 16 of the 16 of 0.3 eV or more) and 0.42 eV (42% of a typical shift of 1 eV) in 38 lines counted from another element's or from a metal's Fermi level. Our marks are 25% with nine right signs in ten for each of the first two groups, and 0.5 eV for the third. By those, the first misses. Without GeO₂'s values, whose miss led us to change Ge's PAW file, the first group was 0.29 eV (26.6%) off, and the first misses. 49 more measured values have no calculated one. A measured peak's assignment to a bonding is itself often inferred, and some were measured on another shell, as Ga's and Ge's 3d. Of the shifts in the first two groups, In's 2 were 0.20 eV (41%) off, too small. As a test of the frozen core, HSE06's shifts between gas molecules were set against all-electron ΔSCF in PySCF: In 3d was, in one shift, within 0.01 eV (1%). Each value is one atom's, in one small model, and atoms of one bonding differ by a few tenths of an eV in a glass. The core is frozen but for the hole."], "members": [{"member": "a vacancy of O, with H (built at O101), 0.6 Å into the amorphous InGaZnO₄ from interface 2: In31, 3.6 Å from the defect's centre, with bonds to six O", "note": "With the defect in charge +3, the passivant has left the vacancy's neighbours, and bonds only to O92; the vacancy has moved or spread from the site that is named; H246 lies 5.5 Å from the site of O101, on which it was put; 14 bonds beyond the defect's own atoms have formed or broken, so the changes include a rearrangement of the stack."}, {"member": "a vacancy of O, with H (built at O101), 0.6 Å into the amorphous InGaZnO₄ from interface 2: In39, 5.7 Å from the defect's centre, with bonds to five O", "note": "With the defect in charge +3, the passivant has left the vacancy's neighbours, and bonds only to O92; the vacancy has moved or spread from the site that is named; H246 lies 5.5 Å from the site of O101, on which it was put; 14 bonds beyond the defect's own atoms have formed or broken, so the changes include a rearrangement of the stack."}, {"member": "a vacancy of O, with H (built at O100), 0.4 Å into the amorphous InGaZnO₄ from interface 2: In31, 2.7 Å from the defect's centre, with bonds to five O", "note": "With the defect in charge +3, the passivant has left the vacancy's neighbours, and bonds only to O101; Si162 lies 1.5 Å from its own site in the clean stack; H246 lies 2.6 Å from the site of O100, on which it was put; 7 bonds beyond the defect's own atoms have formed or broken, so the changes include a rearrangement of the stack."}]}, {"quantity": "the change that the defect makes in an atom's O 1s binding energy, in eV, with the defect in charge +3", "methods_and_checks": ["XPS binding energies by ΔSCF in VASP 6.6.1, with plane waves to 420 eV and PAW potentials, in the screened hybrid HSE06, the meta-GGA r²SCAN and the GGA PBEsol, each self-consistent. A binding energy is the total energy with one core electron taken from one atom, less the ground state's, with the atoms held. The valence electrons relax about the hole. The hole is spherical and has no spin, and the other core electrons are frozen, so there are no multiplets, spin–orbit splittings, satellites or widths. The structures were relaxed beforehand in our DFT code's HSE06. The runs have the one k-point (¼, ¼, ¼). The electron leaves the cell, and the hole's periodic images are removed by this study's own solution of Komsa and Pasquarello's model, with the layers' calculated optical permittivities. That leaves a lone hole at its nearest interface, with the thick layer on each side going on for ever, and with any layer of under 8.5 Å between them as it is. No layer has free carriers. The defect has the lowest form that a search found near its site, from starts that were built by rule or proposed by learned potentials. It's named as it was built, and its bonds show what it became. Only a few of the added and near atoms have a hole. Most near ones were picked for a bond to an added atom or for the largest change of their potential in our DFT code, so they aren't typical. Each charge has the spin that a search for lower electronic states found in our DFT code, and keeps it with the hole. Of the charges that stayed at the defect, those given are up to three that HSE06 has lowest as the Fermi level crosses the upper half of the gap of amorphous InGaZnO₄, with the one at its top, and the neutral one of a bare O vacancy. None under −4 was tried, and those over +4 only for some impurities and added protons. The defect's own images are removed by that model too, with static permittivities, and its cell is lined up with the clean stack at the far atoms. Each binding energy is calculated as a difference from the same line in a gas, and put on an absolute scale by the measured O 1s at 539.9 eV in H₂O (as given in Huang, J. Chem. Theory Comput., 20, 7990, 2024). A shift uses no measured value. The valence edge of amorphous InGaZnO₄ is its bulk's, at the layer's middle in the clean stack, in each functional's own bands, and a crystal's includes spin–orbit coupling. Its distance from this cell's last filled level is our DFT code's, with r²SCAN's for PBEsol. A measurement from the Fermi level is higher by that level's height over the edge. Against measurements, this study's HSE06 values (r²SCAN's at metals) were off on average by 0.32 eV (28.4%) in 55 shifts of atoms at interfaces or defects (with the right sign in 50 of the 51 of 0.3 eV or more), 0.33 eV (12.1%) in 16 shifts between layers (with the right sign in 16 of the 16 of 0.3 eV or more) and 0.42 eV (42% of a typical shift of 1 eV) in 38 lines counted from another element's or from a metal's Fermi level. Our marks are 25% with nine right signs in ten for each of the first two groups, and 0.5 eV for the third. By those, the first misses. Without GeO₂'s values, whose miss led us to change Ge's PAW file, the first group was 0.29 eV (26.6%) off, and the first misses. 49 more measured values have no calculated one. A measured peak's assignment to a bonding is itself often inferred, and some were measured on another shell, as Ga's and Ge's 3d. Of the shifts in the first two groups, O's 12 were 0.50 eV (32.1%) off. As a test of the frozen core, HSE06's shifts between gas molecules were set against all-electron ΔSCF in PySCF: O 1s was, on average over 15 shifts, 0.02 eV (1%) off. Each value is one atom's, in one small model, and atoms of one bonding differ by a few tenths of an eV in a glass. The core is frozen but for the hole."], "members": [{"member": "a vacancy of O, with H (built at O101), 0.6 Å into the amorphous InGaZnO₄ from interface 2: O92, bonded to the added H, with bonds to one H, one Si and one Zn", "note": "With the defect in charge +3, the passivant has left the vacancy's neighbours, and bonds only to O92; the vacancy has moved or spread from the site that is named; H246 lies 5.5 Å from the site of O101, on which it was put; 14 bonds beyond the defect's own atoms have formed or broken, so the changes include a rearrangement of the stack."}, {"member": "a vacancy of O, with H (built at O100), 0.4 Å into the amorphous InGaZnO₄ from interface 2: O101, bonded to the added H, with bonds to one H and one Si", "note": "With the defect in charge +3, the passivant has left the vacancy's neighbours, and bonds only to O101; Si162 lies 1.5 Å from its own site in the clean stack; H246 lies 2.6 Å from the site of O100, on which it was put; 7 bonds beyond the defect's own atoms have formed or broken, so the changes include a rearrangement of the stack."}]}, {"quantity": "the change that the defect makes in an atom's Si 2p binding energy, in eV, with the defect in charge +3", "methods_and_checks": ["XPS binding energies by ΔSCF in VASP 6.6.1, with plane waves to 420 eV and PAW potentials, in the screened hybrid HSE06, the meta-GGA r²SCAN and the GGA PBEsol, each self-consistent. A binding energy is the total energy with one core electron taken from one atom, less the ground state's, with the atoms held. The valence electrons relax about the hole. The hole is spherical and has no spin, and the other core electrons are frozen, so there are no multiplets, spin–orbit splittings, satellites or widths. The structures were relaxed beforehand in our DFT code's HSE06. The runs have the one k-point (¼, ¼, ¼). The electron leaves the cell, and the hole's periodic images are removed by this study's own solution of Komsa and Pasquarello's model, with the layers' calculated optical permittivities. That leaves a lone hole at its nearest interface, with the thick layer on each side going on for ever, and with any layer of under 8.5 Å between them as it is. No layer has free carriers. The defect has the lowest form that a search found near its site, from starts that were built by rule or proposed by learned potentials. It's named as it was built, and its bonds show what it became. Only a few of the added and near atoms have a hole. Most near ones were picked for a bond to an added atom or for the largest change of their potential in our DFT code, so they aren't typical. Each charge has the spin that a search for lower electronic states found in our DFT code, and keeps it with the hole. Of the charges that stayed at the defect, those given are up to three that HSE06 has lowest as the Fermi level crosses the upper half of the gap of amorphous InGaZnO₄, with the one at its top, and the neutral one of a bare O vacancy. None under −4 was tried, and those over +4 only for some impurities and added protons. The defect's own images are removed by that model too, with static permittivities, and its cell is lined up with the clean stack at the far atoms. Each binding energy is calculated as a difference from the same line in a gas, and put on an absolute scale by the measured Si 2p at 107.3 eV in SiH₄ (as given in Ozaki, arXiv:1607.05544, 2016). A shift uses no measured value. The valence edge of amorphous InGaZnO₄ is its bulk's, at the layer's middle in the clean stack, in each functional's own bands, and a crystal's includes spin–orbit coupling. Its distance from this cell's last filled level is our DFT code's, with r²SCAN's for PBEsol. A measurement from the Fermi level is higher by that level's height over the edge. Against measurements, this study's HSE06 values (r²SCAN's at metals) were off on average by 0.32 eV (28.4%) in 55 shifts of atoms at interfaces or defects (with the right sign in 50 of the 51 of 0.3 eV or more), 0.33 eV (12.1%) in 16 shifts between layers (with the right sign in 16 of the 16 of 0.3 eV or more) and 0.42 eV (42% of a typical shift of 1 eV) in 38 lines counted from another element's or from a metal's Fermi level. Our marks are 25% with nine right signs in ten for each of the first two groups, and 0.5 eV for the third. By those, the first misses. Without GeO₂'s values, whose miss led us to change Ge's PAW file, the first group was 0.29 eV (26.6%) off, and the first misses. 49 more measured values have no calculated one. A measured peak's assignment to a bonding is itself often inferred, and some were measured on another shell, as Ga's and Ge's 3d. Of the shifts in the first two groups, Si's 36 were 0.20 eV (10.8%) off. As a test of the frozen core, HSE06's shifts between gas molecules were set against all-electron ΔSCF in PySCF: Si 2p was, on average over 5 shifts, 0.26 eV (12%) too large. Each value is one atom's, in one small model, and atoms of one bonding differ by a few tenths of an eV in a glass. The core is frozen but for the hole."], "members": [{"member": "a vacancy of O, with H (built at O101), 0.6 Å into the amorphous InGaZnO₄ from interface 2: Si161, 6.1 Å from the defect's centre, with bonds to four O", "note": "With the defect in charge +3, the passivant has left the vacancy's neighbours, and bonds only to O92; the vacancy has moved or spread from the site that is named; H246 lies 5.5 Å from the site of O101, on which it was put; 14 bonds beyond the defect's own atoms have formed or broken, so the changes include a rearrangement of the stack.", "r²SCAN": 1.0}, {"member": "a vacancy of O, with H (built at O100), 0.4 Å into the amorphous InGaZnO₄ from interface 2: Si162, 5.6 Å from the defect's centre, with bonds to four O", "note": "With the defect in charge +3, the passivant has left the vacancy's neighbours, and bonds only to O101; Si162 lies 1.5 Å from its own site in the clean stack; H246 lies 2.6 Å from the site of O100, on which it was put; 7 bonds beyond the defect's own atoms have formed or broken, so the changes include a rearrangement of the stack."}]}, {"quantity": "the change that the defect makes in an atom's In 3d binding energy, in eV, with the defect in charge +1", "methods_and_checks": ["XPS binding energies by ΔSCF in VASP 6.6.1, with plane waves to 420 eV and PAW potentials, in the screened hybrid HSE06, the meta-GGA r²SCAN and the GGA PBEsol, each self-consistent. A binding energy is the total energy with one core electron taken from one atom, less the ground state's, with the atoms held. The valence electrons relax about the hole. The hole is spherical and has no spin, and the other core electrons are frozen, so there are no multiplets, spin–orbit splittings, satellites or widths. The structures were relaxed beforehand in our DFT code's HSE06. The runs have the one k-point (¼, ¼, ¼). The electron leaves the cell, and the hole's periodic images are removed by this study's own solution of Komsa and Pasquarello's model, with the layers' calculated optical permittivities. That leaves a lone hole at its nearest interface, with the thick layer on each side going on for ever, and with any layer of under 8.5 Å between them as it is. No layer has free carriers. The defect has the lowest form that a search found near its site, from starts that were built by rule or proposed by learned potentials. It's named as it was built, and its bonds show what it became. Only a few of the added and near atoms have a hole. Most near ones were picked for a bond to an added atom or for the largest change of their potential in our DFT code, so they aren't typical. Each charge has the spin that a search for lower electronic states found in our DFT code, and keeps it with the hole. Of the charges that stayed at the defect, those given are up to three that HSE06 has lowest as the Fermi level crosses the upper half of the gap of amorphous InGaZnO₄, with the one at its top, and the neutral one of a bare O vacancy. None under −4 was tried, and those over +4 only for some impurities and added protons. The defect's own images are removed by that model too, with static permittivities, and its cell is lined up with the clean stack at the far atoms. Each binding energy is calculated as a difference from the same line in a gas. A shift uses no measured value. The valence edge of amorphous InGaZnO₄ is its bulk's, at the layer's middle in the clean stack, in each functional's own bands, and a crystal's includes spin–orbit coupling. Its distance from this cell's last filled level is our DFT code's, with r²SCAN's for PBEsol. A measurement from the Fermi level is higher by that level's height over the edge. Against measurements, this study's HSE06 values (r²SCAN's at metals) were off on average by 0.32 eV (28.4%) in 55 shifts of atoms at interfaces or defects (with the right sign in 50 of the 51 of 0.3 eV or more), 0.33 eV (12.1%) in 16 shifts between layers (with the right sign in 16 of the 16 of 0.3 eV or more) and 0.42 eV (42% of a typical shift of 1 eV) in 38 lines counted from another element's or from a metal's Fermi level. Our marks are 25% with nine right signs in ten for each of the first two groups, and 0.5 eV for the third. By those, the first misses. Without GeO₂'s values, whose miss led us to change Ge's PAW file, the first group was 0.29 eV (26.6%) off, and the first misses. 49 more measured values have no calculated one. A measured peak's assignment to a bonding is itself often inferred, and some were measured on another shell, as Ga's and Ge's 3d. Of the shifts in the first two groups, In's 2 were 0.20 eV (41%) off, too small. As a test of the frozen core, HSE06's shifts between gas molecules were set against all-electron ΔSCF in PySCF: In 3d was, in one shift, within 0.01 eV (1%). Each value is one atom's, in one small model, and atoms of one bonding differ by a few tenths of an eV in a glass. The core is frozen but for the hole."], "members": [{"member": "a vacancy of O, with H (built at O101), 1.0 Å into the amorphous InGaZnO₄ from interface 2: In31, bonded to the added H, with bonds to five O and one H", "note": "With the defect in charge +1, the vacancy has moved or spread from the site that is named; 5 bonds beyond the defect's own atoms have formed or broken, so the changes include a rearrangement of the stack.", "HSE06": 0.88, "r²SCAN": 0.86}, {"member": "a vacancy of O, with H (built at O101), 1.0 Å into the amorphous InGaZnO₄ from interface 2: In39, bonded to the added H, with bonds to five O and one H", "note": "With the defect in charge +1, the vacancy has moved or spread from the site that is named; 5 bonds beyond the defect's own atoms have formed or broken, so the changes include a rearrangement of the stack.", "HSE06": 0.47, "r²SCAN": 0.47, "PBEsol": 0.43}, {"member": "a vacancy of O, with H (built at O100), 2.8 Å into the amorphous SiO₂ from interface 2: In31, 3.7 Å from the defect's centre, with bonds to five O", "note": "With the defect in charge +1, H246 lies 1.6 Å from the site of O100, on which it was put.", "HSE06": 0.88, "r²SCAN": 0.84}], "agreement": {"margin": 0.1, "all methods": {"on_each_member's_sign": {"agree": 3, "disagree": 0}, "on_each_pair's_order": {"agree": 2, "disagree": 0, "too_close_to_tell": 1}}, "r²SCAN against HSE06": {"on_each_member's_sign": {"agree": 3, "disagree": 0}, "on_each_pair's_order": {"agree": 2, "disagree": 0, "too_close_to_tell": 1}, "mean_difference": -0.02, "mean_absolute_difference_as_percent_of_the_mean_size": 2.7, "mean_absolute_difference_in_changes_between_members_as_percent_of_their_mean_size": 9.8}}}, {"quantity": "the change that the defect makes in an atom's O 1s binding energy, in eV, with the defect in charge +1", "methods_and_checks": ["XPS binding energies by ΔSCF in VASP 6.6.1, with plane waves to 420 eV and PAW potentials, in the screened hybrid HSE06, the meta-GGA r²SCAN and the GGA PBEsol, each self-consistent. A binding energy is the total energy with one core electron taken from one atom, less the ground state's, with the atoms held. The valence electrons relax about the hole. The hole is spherical and has no spin, and the other core electrons are frozen, so there are no multiplets, spin–orbit splittings, satellites or widths. The structures were relaxed beforehand in our DFT code's HSE06. The runs have the one k-point (¼, ¼, ¼). The electron leaves the cell, and the hole's periodic images are removed by this study's own solution of Komsa and Pasquarello's model, with the layers' calculated optical permittivities. That leaves a lone hole at its nearest interface, with the thick layer on each side going on for ever, and with any layer of under 8.5 Å between them as it is. No layer has free carriers. The defect has the lowest form that a search found near its site, from starts that were built by rule or proposed by learned potentials. It's named as it was built, and its bonds show what it became. Only a few of the added and near atoms have a hole. Most near ones were picked for a bond to an added atom or for the largest change of their potential in our DFT code, so they aren't typical. Each charge has the spin that a search for lower electronic states found in our DFT code, and keeps it with the hole. Of the charges that stayed at the defect, those given are up to three that HSE06 has lowest as the Fermi level crosses the upper half of the gap of amorphous InGaZnO₄, with the one at its top, and the neutral one of a bare O vacancy. None under −4 was tried, and those over +4 only for some impurities and added protons. The defect's own images are removed by that model too, with static permittivities, and its cell is lined up with the clean stack at the far atoms. Each binding energy is calculated as a difference from the same line in a gas, and put on an absolute scale by the measured O 1s at 539.9 eV in H₂O (as given in Huang, J. Chem. Theory Comput., 20, 7990, 2024). A shift uses no measured value. The valence edge of amorphous InGaZnO₄ is its bulk's, at the layer's middle in the clean stack, in each functional's own bands, and a crystal's includes spin–orbit coupling. Its distance from this cell's last filled level is our DFT code's, with r²SCAN's for PBEsol. A measurement from the Fermi level is higher by that level's height over the edge. Against measurements, this study's HSE06 values (r²SCAN's at metals) were off on average by 0.32 eV (28.4%) in 55 shifts of atoms at interfaces or defects (with the right sign in 50 of the 51 of 0.3 eV or more), 0.33 eV (12.1%) in 16 shifts between layers (with the right sign in 16 of the 16 of 0.3 eV or more) and 0.42 eV (42% of a typical shift of 1 eV) in 38 lines counted from another element's or from a metal's Fermi level. Our marks are 25% with nine right signs in ten for each of the first two groups, and 0.5 eV for the third. By those, the first misses. Without GeO₂'s values, whose miss led us to change Ge's PAW file, the first group was 0.29 eV (26.6%) off, and the first misses. 49 more measured values have no calculated one. A measured peak's assignment to a bonding is itself often inferred, and some were measured on another shell, as Ga's and Ge's 3d. Of the shifts in the first two groups, O's 12 were 0.50 eV (32.1%) off. As a test of the frozen core, HSE06's shifts between gas molecules were set against all-electron ΔSCF in PySCF: O 1s was, on average over 15 shifts, 0.02 eV (1%) off. Each value is one atom's, in one small model, and atoms of one bonding differ by a few tenths of an eV in a glass. The core is frozen but for the hole."], "members": [{"member": "a vacancy of O, with H (built at O101), 1.0 Å into the amorphous InGaZnO₄ from interface 2: O92, 5.7 Å from the defect's centre, with bonds to one In, one Si and one Zn", "note": "With the defect in charge +1, the vacancy has moved or spread from the site that is named; 5 bonds beyond the defect's own atoms have formed or broken, so the changes include a rearrangement of the stack.", "HSE06": 0.24, "r²SCAN": 0.23, "PBEsol": 0.22}, {"member": "a vacancy of O, with H (built at O100), 2.8 Å into the amorphous SiO₂ from interface 2: O101, 4.1 Å from the defect's centre, with bonds to two In and one Si", "note": "With the defect in charge +1, H246 lies 1.6 Å from the site of O100, on which it was put.", "HSE06": 0.25, "r²SCAN": 0.24, "PBEsol": 0.22}], "agreement": {"margin": 0.1, "all methods": {"on_each_member's_sign": {"agree": 2, "disagree": 0}, "on_each_pair's_order": {"agree": 0, "disagree": 0, "too_close_to_tell": 1}}, "r²SCAN against HSE06": {"on_each_member's_sign": {"agree": 2, "disagree": 0}, "on_each_pair's_order": {"agree": 0, "disagree": 0, "too_close_to_tell": 1}, "mean_difference": -0.01, "mean_absolute_difference_as_percent_of_the_mean_size": 4.1, "mean_absolute_difference_in_changes_between_members_as_percent_of_their_mean_size": null}, "PBEsol against HSE06": {"on_each_member's_sign": {"agree": 2, "disagree": 0}, "on_each_pair's_order": {"agree": 0, "disagree": 0, "too_close_to_tell": 1}, "mean_difference": -0.025, "mean_absolute_difference_as_percent_of_the_mean_size": 10.2, "mean_absolute_difference_in_changes_between_members_as_percent_of_their_mean_size": null}}}, {"quantity": "the change that the defect makes in an atom's Si 2p binding energy, in eV, with the defect in charge +1", "methods_and_checks": ["XPS binding energies by ΔSCF in VASP 6.6.1, with plane waves to 420 eV and PAW potentials, in the screened hybrid HSE06, the meta-GGA r²SCAN and the GGA PBEsol, each self-consistent. A binding energy is the total energy with one core electron taken from one atom, less the ground state's, with the atoms held. The valence electrons relax about the hole. The hole is spherical and has no spin, and the other core electrons are frozen, so there are no multiplets, spin–orbit splittings, satellites or widths. The structures were relaxed beforehand in our DFT code's HSE06. The runs have the one k-point (¼, ¼, ¼). The electron leaves the cell, and the hole's periodic images are removed by this study's own solution of Komsa and Pasquarello's model, with the layers' calculated optical permittivities. That leaves a lone hole at its nearest interface, with the thick layer on each side going on for ever, and with any layer of under 8.5 Å between them as it is. No layer has free carriers. The defect has the lowest form that a search found near its site, from starts that were built by rule or proposed by learned potentials. It's named as it was built, and its bonds show what it became. Only a few of the added and near atoms have a hole. Most near ones were picked for a bond to an added atom or for the largest change of their potential in our DFT code, so they aren't typical. Each charge has the spin that a search for lower electronic states found in our DFT code, and keeps it with the hole. Of the charges that stayed at the defect, those given are up to three that HSE06 has lowest as the Fermi level crosses the upper half of the gap of amorphous InGaZnO₄, with the one at its top, and the neutral one of a bare O vacancy. None under −4 was tried, and those over +4 only for some impurities and added protons. The defect's own images are removed by that model too, with static permittivities, and its cell is lined up with the clean stack at the far atoms. Each binding energy is calculated as a difference from the same line in a gas, and put on an absolute scale by the measured Si 2p at 107.3 eV in SiH₄ (as given in Ozaki, arXiv:1607.05544, 2016). A shift uses no measured value. The valence edge of amorphous InGaZnO₄ is its bulk's, at the layer's middle in the clean stack, in each functional's own bands, and a crystal's includes spin–orbit coupling. Its distance from this cell's last filled level is our DFT code's, with r²SCAN's for PBEsol. A measurement from the Fermi level is higher by that level's height over the edge. Against measurements, this study's HSE06 values (r²SCAN's at metals) were off on average by 0.32 eV (28.4%) in 55 shifts of atoms at interfaces or defects (with the right sign in 50 of the 51 of 0.3 eV or more), 0.33 eV (12.1%) in 16 shifts between layers (with the right sign in 16 of the 16 of 0.3 eV or more) and 0.42 eV (42% of a typical shift of 1 eV) in 38 lines counted from another element's or from a metal's Fermi level. Our marks are 25% with nine right signs in ten for each of the first two groups, and 0.5 eV for the third. By those, the first misses. Without GeO₂'s values, whose miss led us to change Ge's PAW file, the first group was 0.29 eV (26.6%) off, and the first misses. 49 more measured values have no calculated one. A measured peak's assignment to a bonding is itself often inferred, and some were measured on another shell, as Ga's and Ge's 3d. Of the shifts in the first two groups, Si's 36 were 0.20 eV (10.8%) off. As a test of the frozen core, HSE06's shifts between gas molecules were set against all-electron ΔSCF in PySCF: Si 2p was, on average over 5 shifts, 0.26 eV (12%) too large. Each value is one atom's, in one small model, and atoms of one bonding differ by a few tenths of an eV in a glass. The core is frozen but for the hole."], "members": [{"member": "a vacancy of O, with H (built at O101), 1.0 Å into the amorphous InGaZnO₄ from interface 2: Si161, 2.8 Å from the defect's centre, with bonds to four O", "note": "With the defect in charge +1, the vacancy has moved or spread from the site that is named; 5 bonds beyond the defect's own atoms have formed or broken, so the changes include a rearrangement of the stack.", "HSE06": 0.9, "r²SCAN": 0.88, "PBEsol": 0.84}, {"member": "a vacancy of O, with H (built at O100), 2.8 Å into the amorphous SiO₂ from interface 2: Si162, bonded to the added H, with bonds to three O and one H", "note": "With the defect in charge +1, H246 lies 1.6 Å from the site of O100, on which it was put.", "HSE06": 0.99, "PBEsol": 0.92}]}]}